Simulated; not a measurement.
{"formula": "RbSn2Br5", "space_group": "I4/mcm", "property": "the gap in a hybrid that is tuned to an exact condition in this crystal", "method": {"name": "an optimally tuned hybrid, starting from the crystal as relaxed in r²SCAN+rVV10", "program": "Our DFT code; Quantum ESPRESSO 7.5 and the patched development version 8.0dev_s227 for the tuning; Wannier90 4.0.3", "run_in": "an optimally tuned hybrid with spin–orbit coupling", "in_general": "It is a PBE-based variant of Wing et al.'s hybrid (arXiv:2012.03278). Exact exchange has a share 1/ε∞ at long range. At short range it is tuned until removing an electron from a valence Wannier function costs its level's depth. Elements beyond Ni bring spin–orbit coupling. On 16 simple solids' measured cells, ours missed measured gaps by 0.13 eV on average, 0.4 at worst, allowing for omitted zero-point motion. Quantum ESPRESSO gives the energies, Wannier90 the function, pydefect the images' term and our DFT code the bands. Our own scripts find the share and the function's level and spread, and take spin–orbit coupling and off-mesh edges from a simpler hybrid.", "caveats": ["With r²SCAN's permittivity in place of a hybrid's, this version's gaps lay 0.1 eV under the published method's on average in 16 solids, and 0.3 eV under at most."]}, "notes": ["The crystal as relaxed in r²SCAN+rVV10 was calculated, with no atom moved, in a hybrid based on PBE whose share of exact exchange changes smoothly with the distance between electrons, from one value to another, and is half-way at 1.3 Å. That distance, set by a range parameter of 0.2 per bohr, is held fixed. Quantum ESPRESSO and Wannier90 tuned the share, and our DFT code gave the bands.", "The share at short range was tuned on a Wannier function of the topmost isolated valence bands (15 per formula unit), the one whose mean level was highest in a first trial. Its centre is at Br, and its spread is 2.30 Å²."], "structure": {"cell": {"a": 8.355, "c": 14.604}, "sites": [["Rb", "4a", 0, 0, 0.25], ["Sn", "8h", 0.1777, 0.6777, 0], ["Br", "4c", 0, 0, 0], ["Br", "16l", 0.1605, 0.6605, 0.364]], "relaxed_in": "r²SCAN+rVV10", "starting_structure": "a calculated one from the Materials Project"}, "values": {"band_gap_by_the_optimally_tuned_hybrid_in_eV": 3.77, "excess_of_the_least_direct_gap_over_the_band_gap_by_the_optimally_tuned_hybrid_in_eV": 0.2, "tuned_share_of_exact_exchange_at_short_range_in_%": 39.5, "spread_of_the_Wannier_function_that_it's_tuned_on_in_Å²": 2.3}, "notes_on_the_results": {"notes": ["At long range the share is 21.5%, the inverse of the electronic permittivity, which by perturbation theory in r²SCAN is 4.65, the mean of the principal values 3.82, 5.07 and 5.07.", "In exact theory, taking an electron out of the highest filled level costs just that level's depth. A solid's bands are too spread out to show whether a hybrid obeys this, so it is asked of the function. In a cell of 64 atoms, with 0.33 eV added for the hole's periodic images, taking the electron out cost 0.24 eV more than the depth at a share of 29%, and 0.01 eV less than the depth at a share of 40%. A straight line through those gives the tuned share, 39.5%. An error of a tenth in the images' term would move that by 1.5 points.", "Band gap in the tuned hybrid, with spin–orbit coupling: 3.77 eV, indirect, from a point near k = (0.29, 0.28, 0.99) to the zone-boundary point k = (0, 0, 1). The least direct gap is 3.97 eV, at the zone-boundary point k = (0, 0, 1). Without the coupling the band gap is 3.84 eV. The change that the coupling makes was found on a coarser k-mesh. Here k is in the reciprocal axes of the conventional cell."]}, "run_times": {"this_calculation": ["Our DFT code, r²SCAN DFPT permittivity and Born charges with their ground state (16 atoms, 32 k-points, further k-points of its own for the field's response): 12 s on 16 vCPUs (AMD EPYC).", "pydefect, image-charge correction: 2 s on 4 vCPUs (AMD EPYC).", "Our DFT code, PBE-based global hybrid single point with band energies, 2 runs (16 atoms): 56 s (2×2×2 k-mesh, bands at 3 k-points) and 1.8 min (16 k-points, bands at 4 k-points) on 16 vCPUs (Intel Xeon).", "Our DFT code, range-separated hybrid single point, 2 runs (16 atoms): 28 s (2×2×2 k-mesh) and 45 s (16 k-points) on 16 vCPUs (Intel Xeon).", "Our DFT code, r²SCAN+SOC single point with band energies (16 atoms, 16 k-points, with a search for the band edges over many further k-points): 31 s on 16 vCPUs (AMD EPYC).", "Our DFT code, PBE-based global hybrid+SOC single point with band energies (16 atoms, 2×2×2 k-mesh, bands at 3 k-points): 12 min on 32 vCPUs (AMD EPYC)."]}}